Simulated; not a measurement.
{"series": "W on B's site in cubic BN, at each charge, as a scatterer of heat", "what_changes": "the charge", "about": "These values are gathered from the members' own records, and the series may have further members that aren't given here. A pair of members is compared in the methods that have both. The methods disagree on it if two put it in opposite orders, each by more than any stated margin, and it's otherwise too close to tell if one is within that margin. Signs are counted likewise. A percentage is null where the mean size is within the margin. Agreement between methods doesn't show that they're right.", "quantities": [{"quantity": "the thermal resistivity that 1e20 defects per cm³ add at 300 K, in m K/kW", "methods_and_checks": ["Each value is from VASP's force constants in that method, our T-matrix for one defect, and phono3py's Boltzmann equation, with our own sum over the three lowest branches. HSE06 and PBEsol take part of their force constants from r²SCAN, so the three aren't independent. Scattering by free carriers is left out, and for dopants that give them the measured added resistivity is typically four times r²SCAN's. For other impurities r²SCAN's is typically off by a factor of 1.6, either way. Both missed our pass mark of 1.5. Defects nearly always lower the conductivity, so the tally of signs says little here."], "members": [{"member": "a charge of +1", "r²SCAN": 2.32, "HSE06": 2.16, "PBEsol": 2.18}, {"member": "a charge of 0", "note": "It's rough in every method, for a reason that its own record gives.", "r²SCAN": 2.63, "HSE06": 2.44, "PBEsol": 2.54}], "agreement": {"all methods": {"on_each_member's_sign": {"agree": 2, "disagree": 0}, "on_each_pair's_order": {"agree": 1, "disagree": 0}}, "HSE06 against r²SCAN": {"on_each_member's_sign": {"agree": 2, "disagree": 0}, "on_each_pair's_order": {"agree": 1, "disagree": 0}, "mean_difference": -0.175, "mean_absolute_difference_as_percent_of_the_mean_size": 7.1, "mean_absolute_difference_in_changes_between_members_as_percent_of_their_mean_size": 9.7}, "PBEsol against r²SCAN": {"on_each_member's_sign": {"agree": 2, "disagree": 0}, "on_each_pair's_order": {"agree": 1, "disagree": 0}, "mean_difference": -0.115, "mean_absolute_difference_as_percent_of_the_mean_size": 4.6, "mean_absolute_difference_in_changes_between_members_as_percent_of_their_mean_size": 16.1}}}, {"quantity": "the fall in the conductivity, as a mean over directions, at 300 K with 1e20 defects per cm³, in per cent", "methods_and_checks": ["Each value is from VASP's force constants in that method, our T-matrix for one defect, and phono3py's Boltzmann equation, with our own sum over the three lowest branches. HSE06 and PBEsol take part of their force constants from r²SCAN, so the three aren't independent. Scattering by free carriers is left out, and for dopants that give them the measured added resistivity is typically four times r²SCAN's. For other impurities r²SCAN's is typically off by a factor of 1.6, either way. Both missed our pass mark of 1.5. Defects nearly always lower the conductivity, so the tally of signs says little here."], "members": [{"member": "a charge of +1", "r²SCAN": 64.7, "HSE06": 65.5, "PBEsol": 64.8}, {"member": "a charge of 0", "note": "It's rough in every method, for a reason that its own record gives.", "r²SCAN": 67.4, "HSE06": 68.2, "PBEsol": 68.2}], "agreement": {"margin": 1.0, "all methods": {"on_each_member's_sign": {"agree": 2, "disagree": 0}, "on_each_pair's_order": {"agree": 1, "disagree": 0}}, "HSE06 against r²SCAN": {"on_each_member's_sign": {"agree": 2, "disagree": 0}, "on_each_pair's_order": {"agree": 1, "disagree": 0}, "mean_difference": 0.8, "mean_absolute_difference_as_percent_of_the_mean_size": 1.2, "mean_absolute_difference_in_changes_between_members_as_percent_of_their_mean_size": 0.0}, "PBEsol against r²SCAN": {"on_each_member's_sign": {"agree": 2, "disagree": 0}, "on_each_pair's_order": {"agree": 1, "disagree": 0}, "mean_difference": 0.45, "mean_absolute_difference_as_percent_of_the_mean_size": 0.7, "mean_absolute_difference_in_changes_between_members_as_percent_of_their_mean_size": 25.9}}}, {"quantity": "the guest's mean stiffness against being moved alone, as a change in per cent from that of the atom that it replaces", "methods_and_checks": ["Each value is from VASP's force constants in that method, our T-matrix for one defect, and phono3py's Boltzmann equation, with our own sum over the three lowest branches. HSE06 and PBEsol take part of their force constants from r²SCAN, so the three aren't independent. Scattering by free carriers is left out, and for dopants that give them the measured added resistivity is typically four times r²SCAN's. For other impurities r²SCAN's is typically off by a factor of 1.6, either way. Both missed our pass mark of 1.5."], "members": [{"member": "a charge of +1", "r²SCAN": 33.0, "HSE06": 26.0, "PBEsol": 23.0}, {"member": "a charge of 0", "note": "It's rough in every method, for a reason that its own record gives.", "r²SCAN": 18.0, "HSE06": 15.0, "PBEsol": 24.0}], "agreement": {"margin": 2.0, "all methods": {"on_each_member's_sign": {"agree": 2, "disagree": 0}, "on_each_pair's_order": {"agree": 0, "disagree": 0, "too_close_to_tell": 1}}, "HSE06 against r²SCAN": {"on_each_member's_sign": {"agree": 2, "disagree": 0}, "on_each_pair's_order": {"agree": 1, "disagree": 0}, "mean_difference": -5.0, "mean_absolute_difference_as_percent_of_the_mean_size": 19.6, "mean_absolute_difference_in_changes_between_members_as_percent_of_their_mean_size": 26.7}, "PBEsol against r²SCAN": {"on_each_member's_sign": {"agree": 2, "disagree": 0}, "on_each_pair's_order": {"agree": 0, "disagree": 0, "too_close_to_tell": 1}, "mean_difference": -2.0, "mean_absolute_difference_as_percent_of_the_mean_size": 31.4, "mean_absolute_difference_in_changes_between_members_as_percent_of_their_mean_size": 106.7}}}]}